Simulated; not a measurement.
{"material": "amorphous Ge₂₅Ga₁₃Se₆₂", "nominal_atomic_percent": {"Ga": 13.0, "Ge": 25.0, "Se": 62.0}, "how_its_cells_were_made": "A learned potential (a NEP) cooled 6 melts of about 100 atoms (starting temperature 1200 K) at 0.7 K/ps, under 0.3 GPa, and another, PET-MAD, annealed them. VASP, in r²SCAN+rVV10 without spin, then relaxed each glass's atoms and volume at 0 K. The melts were cooled under a load, which was chosen to bring six trial glasses near their measured densities. So fast a quench leaves more disorder than a real glass has, and the composition may really crystallise or unmix.", "cell": "Number 5 of 6. One cell's values scatter about the glass's.", "atoms_in_the_cell": {"Ga": 12, "Ge": 25, "Se": 61}, "structure": {"method": "A learned potential's quench, last relaxed in r²SCAN+rVV10 by our DFT code.", "cubic_cell_side_angstrom": 13.89, "positions_angstrom": {"Ga": [[11.83, 8.79, 9.46], [4.18, 9.8, 11.83], [2.18, 11.25, 4.24], [3.69, 3.68, 5.14], [5.28, 13.21, 11.75], [10.28, 0.48, 5.31], [1.12, 8.75, 10.28], [6.12, 5.08, 7.41], [4.08, 13.73, 4.23], [10.2, 4.06, 6.18], [5.62, 5.03, 0.51], [10.21, 11.42, 1.3]], "Ge": [[7.08, 10.58, 13.83], [3.19, 5.8, 1.94], [9.0, 6.88, 8.37], [2.03, 12.93, 11.98], [12.73, 1.58, 7.16], [11.0, 7.6, 5.88], [7.19, 2.11, 5.03], [0.14, 4.39, 5.58], [13.69, 1.52, 11.84], [13.04, 13.42, 0.3], [9.49, 10.46, 7.83], [0.18, 12.98, 5.79], [12.72, 10.24, 12.83], [2.2, 7.31, 4.52], [3.45, 2.32, 11.95], [4.04, 7.54, 9.03], [10.68, 3.46, 12.27], [9.0, 7.86, 1.79], [9.32, 0.76, 13.66], [12.77, 6.34, 12.23], [8.04, 12.98, 9.56], [2.93, 6.09, 12.21], [7.24, 12.6, 6.21], [6.92, 2.62, 12.22], [12.02, 7.78, 3.35]], "Se": [[4.76, 10.61, 0.13], [1.56, 3.14, 4.18], [10.54, 11.1, 12.86], [6.95, 0.91, 7.06], [13.24, 13.33, 8.01], [4.2, 5.9, 4.19], [12.12, 13.64, 11.99], [5.79, 12.07, 4.46], [7.0, 1.75, 0.46], [0.22, 3.36, 7.75], [7.24, 7.0, 3.1], [7.67, 5.19, 9.25], [10.4, 5.78, 12.03], [10.34, 1.89, 7.4], [12.05, 9.43, 7.18], [2.83, 5.65, 9.73], [9.54, 12.11, 5.5], [2.42, 9.17, 8.37], [0.29, 11.31, 0.47], [8.56, 7.82, 6.25], [7.9, 11.84, 1.72], [4.4, 3.44, 7.37], [12.75, 0.95, 4.8], [9.03, 2.04, 11.18], [11.09, 5.78, 7.68], [10.28, 12.22, 9.38], [10.75, 2.72, 0.54], [12.52, 8.13, 13.79], [10.21, 9.57, 3.01], [4.6, 7.22, 0.77], [0.85, 6.56, 6.34], [11.41, 13.38, 2.03], [6.79, 11.26, 8.1], [6.24, 4.84, 12.11], [9.5, 8.57, 10.0], [3.46, 9.29, 4.67], [3.77, 11.83, 10.44], [5.61, 8.34, 10.64], [13.69, 11.04, 4.59], [1.7, 1.13, 10.42], [0.52, 1.49, 0.25], [3.59, 3.67, 1.09], [7.42, 4.87, 2.07], [8.12, 8.42, 13.5], [5.51, 1.5, 10.55], [5.11, 2.08, 3.74], [13.28, 10.54, 10.49], [12.49, 3.21, 10.72], [10.69, 6.2, 2.0], [2.13, 8.6, 12.42], [0.69, 5.09, 13.04], [5.27, 7.27, 7.02], [7.81, 4.41, 5.52], [2.58, 13.03, 6.14], [1.1, 6.78, 2.48], [3.81, 0.22, 13.41], [7.46, 12.22, 11.96], [11.91, 4.22, 4.45], [8.96, 1.49, 3.59], [2.76, 12.79, 2.51], [13.36, 6.94, 9.95]]}}, "density": {"method": "The volume that VASP's r²SCAN+rVV10 gave after the learned potential's quench.", "known_error": "It was about 4% under the measured density in 32 chalcogenide glasses and films.", "g_per_cm3": 4.63}, "thermal_conductivity": {"method": "Calculated by the harmonic theory of Allen and Feldman, in r²SCAN+rVV10 without spin, by our plane-wave PAW DFT code. That relaxed the cell's atoms again at its volume, to 0.003 eV/Å, and found its force constants by perturbation theory, at 420 eV and Γ. They were interpolated to 4×4×4 wavevectors, with the long-ranged forces of the Born charges. A mode's diffusivity sums its couplings to the others by the heat flux, and we gave that sum's delta function a Gaussian's standard deviation of 0.44 meV, which is four spacings of the lower half of the modes. The modes have Bose–Einstein statistics, and the structure is frozen at every temperature. Anharmonicity, the long free paths of sound waves, any electrons' heat and a film's interfaces are left out.", "known_error": "It usually reads low, and it failed its check on changes. For about 35 chalcogenide glasses and films at room temperature, it gave a median of about 0.75 of the measured value, and 0.6 to 1.15 for eight in ten. Most bulk selenides read about 0.7, as did Ge₂Sb₂Te₅, the best-measured film, while one laboratory's films and two Te-rich glasses mostly read high. It followed the changes among bulk Ge–Ga–Se glasses, but among like tellurides it did worse than assuming none. Other temperatures are unchecked, and many such glasses soften or crystallise below 600 K.", "at_300_k_w_per_m_k": 0.181, "along_x_y_and_z_at_300_k_w_per_m_k": [0.225, 0.192, 0.127], "by_temperature_w_per_m_k": {"100 K": 0.157, "150 K": 0.171, "200 K": 0.176, "250 K": 0.18, "300 K": 0.181, "400 K": 0.183, "500 K": 0.184, "600 K": 0.185}}, "dielectric_response": {"method": "Perturbation theory in r²SCAN+rVV10 by our DFT code, on one shifted k-point, with the ions' part from the harmonic modes at Γ. One soft mode can dominate that part in a cell.", "known_error": "These weren't checked against measurements, and defect levels in a quenched cell's gap can inflate them. In 99 chalcogenide cells the electronic constant was a median 6% above that of a method in VASP, and the static one 9%.", "electronic_dielectric_constant": 7.55, "static_dielectric_constant": 11.5, "mean_born_charges_e": {"Ga": 2.41, "Ge": 2.39, "Se": -1.45}}, "run_times": ["r²SCAN+rVV10 relaxation, perturbation theory with a field and Allen–Feldman sums in our DFT code (98 atoms): 2,513 s on 16 vCPUs (AMD EPYC)."]}